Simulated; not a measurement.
{"material": "Pt(001) on LiGaO₂(010) (β-NaFeO₂ structure)", "family": "metal films on oxides and halides", "design": {"metal": "Pt(001)", "substrate": "LiGaO2(010)"}, "interface": "Pt(001) on LiGaO₂(010) (β-NaFeO₂ structure)", "metal_structure": "fcc", "model": "A clean film on a clean face, at 0 K. It is strained to a common cell with at least six of its atoms to a layer, and never to a smaller one or a multiple of that, even where the two lattices match, so it usually meets the face at many different sites. The work of adhesion is the work to part them, or twice the metal's surface energy if that is less. The contact angle follows from it by the Young–Dupré equation.", "method": "r²SCAN+rVV10 with PAW at 450 eV, in the DFT code. The learned potential PET-MAD searched for the face's reconstruction and the film's placing, and DFT relaxed the lowest that it found, with the ceramic's lower half held and the film's outer layers rigid. There is no dipole correction. Each material's crystal and surface energy, and an insulator's band edges, were calculated once beforehand, and aren't among this design's timed runs.", "check_against_measurements": {"summary": "The work of adhesion was compared with published wetting, mostly read at second hand (Harding 1970, Ogino 1973, Li 1992, Gladkikh 2015, and others). Nearly all is of liquid drops, whose works were divided by 0.78, the median ratio of the liquids' measured tensions to the calculated surface energies. On 46 pairs, changes were 0.73 J/m² off, against 0.84 for predicting none, but changes of substrate alone were no better than predicting none, and Fe, Co and Ni on silica came out about 1 J/m² too low. So the least change is supported only for a change of metal. A single contact angle, fitted to all pairs, does better, at 0.60. Pairs that reacted in the laboratory were left out, though some are allowed here, such as Ti on MgO. The angle was not scored, and the height and the barrier are unchecked. Three pairs that were found later, on Y₂O₃ and BaTiO₃, were missed by 0.4 to 0.6 J/m², and leave those figures nearly as they are. Only 16 of the listed crystals were compared, so the rest are unchecked, as are films of Sb, Bi and compounds.", "properties": {"work of adhesion": {"bar": "missed, with an error in a change of 0.73 J/m² where at most 0.45 was allowed, and 73% of signs right where 80% were needed", "least_change_taken_as_resolved": "0.8 J/m²"}}, "failed": {"a work of adhesion's change between two substrates": "an error in a change of 0.68 J/m², against a bar of 0.45 and 0.60 for predicting no change"}}, "work_of_adhesion_J_per_m2": 1.67, "work_to_part_J_per_m2": 1.67, "work_to_part_before_sides_relax_J_per_m2": 2.38, "work_to_part_by_PET_MAD_J_per_m2": 1.22, "given_back_as_sides_relax_J_per_m2": {"film": 0.2, "ceramic": 0.52}, "contact_angle_degrees": 109, "metal_surface_energy_J_per_m2": 2.5, "ceramic_surface_energy_mean_of_both_faces_J_per_m2": 1.57, "first_layer_above_highest_ceramic_atom_angstrom": 2.07, "first_layer_to_nearest_ceramic_atom": {"Pt–O": {"least_angstrom": 2.07, "mean_angstrom": 2.66, "film_atoms": 14, "film_atoms_near_the_least": 7, "near_means_within_angstrom": 0.35}, "Pt–Ga": {"least_angstrom": 2.39, "mean_angstrom": 2.98, "film_atoms": 14, "film_atoms_near_the_least": 5, "near_means_within_angstrom": 0.35}, "Pt–Li": {"least_angstrom": 2.55, "mean_angstrom": 3.17, "film_atoms": 14, "film_atoms_near_the_least": 5, "near_means_within_angstrom": 0.35}}, "in_the_top_angstrom_of_a_cell_of_the_bare_face": "2 O, 1 Li and 1 Ga", "area_angstrom2": 107.2, "film_principal_strains": [0.0264, -0.0322], "angle_as_laid_between_film_shortest_in_plane_bond_and_face_shortest_repeat_degrees": 0.0, "k_mesh": [5, 2, 1], "electron_barrier_with_HSE06_edges_eV": 2.08, "ceramic_HSE06_gap_on_its_mesh_eV": 5.12, "barrier_range_over_the_middle_atoms_eV": 0.49, "barrier_definition": "The bulk's HSE06 conduction edge, lined up on the electrostatic potential at the slab's middle atoms, less the slab's r²SCAN+rVV10 Fermi level. The range is the span of those atoms' line-ups. That span is between single sites of a thin, relaxed slab, and isn't the mean's error. In 173 test designs the innermost atoms alone moved the mean by at most about 0.25 eV.", "bulk_HSE06_and_r2SCAN_edges_seconds_on_16_CPUs": 58, "crystals": ["LiGaO₂ is indexed in Pna21, with a = 5.373 Å, b = 6.331 Å, c = 4.986 Å, as DFT relaxed it. It started from the Crystallography Open Database's entry 1526802, which PET-MAD relaxed first."], "structure_relaxed_by_PET_MAD": {"cell_angstrom": [[0.0, 5.373, 0.0], [-19.945, 0.0, 0.0], [0.0, 0.0, 30.321]], "elements": ["O", "O", "O", "O", "Ga", "Ga", "Ga", "Ga", "Li", "Li", "Li", "Li", "O", "O", "O", "O", "O", "O", "O", "O", "Li", "Li", "Li", "Li", "Ga", "Ga", "Ga", "Ga", "O", "O", "O", "O", "O", "O", "O", "O", "Ga", "Ga", "Ga", "Ga", "Li", "Li", "Li", "Li", "O", "O", "O", "O", "O", "O", "O", "O", "Li", "Li", "Li", "Li", "Ga", "Ga", "Ga", "Ga", "O", "O", "O", "O", "O", "O", "O", "O", "Ga", "Ga", "Ga", "Ga", "Li", "Li", "Li", "Li", "O", "O", "O", "O", "O", "O", "O", "O", "Li", "Li", "Li", "Li", "Ga", "Ga", "Ga", "Ga", "O", "O", "O", "O", "O", "O", "O", "O", "Ga", "Ga", "Ga", "Ga", "Li", "Li", "Li", "Li", "O", "O", "O", "O", "O", "O", "O", "O", "Li", "Li", "Li", "Li", "Ga", "Ga", "Ga", "Ga", "O", "O", "O", "O", "Pt", "Pt", "Pt", "Pt", "Pt", "Pt", "Pt", "Pt", "Pt", "Pt", "Pt", "Pt", "Pt", "Pt", "Pt", "Pt", "Pt", "Pt", "Pt", "Pt", "Pt", "Pt", "Pt", "Pt", "Pt", "Pt", "Pt", "Pt", "Pt", "Pt", "Pt", "Pt", "Pt", "Pt", "Pt", "Pt", "Pt", "Pt", "Pt", "Pt", "Pt", "Pt", "Pt", "Pt", "Pt", "Pt", "Pt", "Pt", "Pt", "Pt", "Pt", "Pt", "Pt", "Pt", "Pt", "Pt"], "positions_angstrom": [[-14.31, 4.988, 5.5], [-9.324, 4.988, 5.5], [-4.338, 4.988, 5.5], [-19.297, 4.988, 5.5], [-15.015, 3.453, 5.855], [-10.028, 3.453, 5.855], [-5.042, 3.453, 5.855], [-0.056, 3.453, 5.855], [-12.487, 4.929, 5.558], [-7.501, 4.929, 5.558], [-2.515, 4.929, 5.558], [-17.474, 4.929, 5.558], [-11.775, 3.11, 5.654], [-6.789, 3.11, 5.654], [-1.803, 3.11, 5.654], [-16.762, 3.11, 5.654], [-14.282, 2.325, 7.083], [-9.296, 2.325, 7.083], [-4.309, 2.325, 7.083], [-19.268, 2.325, 7.083], [-14.899, 0.525, 7.061], [-9.912, 0.525, 7.061], [-4.926, 0.525, 7.061], [-19.885, 0.525, 7.061], [-12.434, 2.236, 7.132], [-7.447, 2.236, 7.132], [-2.461, 2.236, 7.132], [-17.42, 2.236, 7.132], [-11.877, 0.49, 7.204], [-6.891, 0.49, 7.204], [-1.905, 0.49, 7.204], [-16.864, 0.49, 7.204], [-11.88, 3.174, 8.642], [-6.894, 3.174, 8.642], [-1.908, 3.174, 8.642], [-16.867, 3.174, 8.642], [-12.438, 4.931, 8.702], [-7.452, 4.931, 8.702], [-2.466, 4.931, 8.702], [-17.425, 4.931, 8.702], [-14.908, 3.132, 8.771], [-9.921, 3.132, 8.771], [-4.935, 3.132, 8.771], [-19.894, 3.132, 8.771], [-14.29, 5.002, 8.779], [-9.304, 5.002, 8.779], [-4.318, 5.002, 8.779], [-19.276, 5.002, 8.779], [-11.794, 0.38, 10.229], [-6.808, 0.38, 10.229], [-1.822, 0.38, 10.229], [-16.78, 0.38, 10.229], [-12.416, 2.248, 10.294], [-7.429, 2.248, 10.294], [-2.443, 2.248, 10.294], [-17.402, 2.248, 10.294], [-14.93, 0.447, 10.305], [-9.943, 0.447, 10.305], [-4.957, 0.447, 10.305], [-19.916, 0.447, 10.305], [-14.379, 2.203, 10.372], [-9.393, 2.203, 10.372], [-4.407, 2.203, 10.372], [-19.366, 2.203, 10.372], [-14.402, 4.89, 11.819], [-9.38, 4.89, 11.81], [-4.408, 4.898, 11.825], [-19.38, 4.901, 11.83], [-14.942, 3.13, 11.882], [-9.945, 3.138, 11.871], [-4.937, 3.132, 11.889], [-19.892, 3.128, 11.897], [-12.439, 4.909, 11.827], [-7.422, 4.924, 11.882], [-2.425, 4.936, 11.908], [-17.4, 4.946, 11.912], [-11.794, 3.073, 11.901], [-6.79, 3.057, 11.966], [-1.805, 3.054, 11.985], [-16.792, 3.063, 11.979], [-14.294, 2.309, 13.406], [-9.307, 2.305, 13.397], [-4.309, 2.326, 13.434], [-19.256, 2.336, 13.447], [-14.918, 0.444, 13.493], [-9.941, 0.441, 13.448], [-4.937, 0.446, 13.492], [-19.853, 0.444, 13.526], [-12.448, 2.21, 13.389], [-7.462, 2.226, 13.462], [-2.454, 2.246, 13.507], [-17.402, 2.255, 13.522], [-11.895, 0.462, 13.423], [-6.911, 0.469, 13.578], [-1.918, 0.482, 13.627], [-16.87, 0.491, 13.609], [-11.863, 3.163, 14.85], [-6.967, 3.152, 14.997], [-1.909, 3.176, 15.024], [-16.789, 3.167, 15.021], [-12.44, 4.896, 14.919], [-7.516, 4.903, 15.052], [-2.49, 4.915, 15.114], [-17.305, 4.924, 15.143], [-14.822, 3.134, 15.186], [-9.966, 3.134, 15.078], [-5.001, 3.152, 15.129], [-19.862, 3.179, 15.156], [-14.271, 5.004, 15.162], [-9.347, 4.994, 15.162], [-4.34, 5.004, 15.212], [-19.166, 5.012, 15.233], [-11.856, 0.395, 16.399], [-6.926, 0.402, 16.582], [-1.751, 0.406, 16.598], [-16.508, 0.427, 16.597], [-12.192, 2.246, 16.446], [-7.66, 2.23, 16.53], [-2.541, 2.224, 16.562], [-17.293, 2.216, 16.596], [-14.587, 0.471, 16.786], [-10.031, 0.416, 16.681], [-5.042, 0.47, 16.702], [0.134, 0.485, 16.738], [-14.1, 2.265, 16.84], [-9.618, 2.229, 16.789], [-4.446, 2.223, 16.708], [-19.203, 2.235, 16.711], [-30.316, 5.233, 19.001], [-27.555, 5.209, 18.714], [-24.7, 5.274, 18.984], [-22.012, 5.187, 18.704], [-19.113, 5.266, 18.938], [-16.446, 5.163, 18.683], [-33.379, 5.235, 18.879], [-30.384, 7.965, 18.708], [-27.477, 7.912, 19.055], [-24.724, 8.01, 18.707], [-21.802, 7.902, 19.027], [-19.023, 8.001, 18.726], [-16.18, 7.886, 19.0], [-33.252, 7.956, 18.751], [-31.811, 6.515, 20.847], [-28.935, 6.594, 20.892], [-26.076, 6.541, 20.903], [-23.24, 6.605, 20.888], [-20.399, 6.557, 20.898], [-17.565, 6.571, 20.889], [-14.705, 6.566, 20.873], [-31.804, 3.776, 20.741], [-28.876, 3.924, 20.869], [-25.994, 3.844, 20.868], [-23.173, 3.931, 20.85], [-20.361, 3.871, 20.885], [-17.552, 3.892, 20.842], [-14.716, 3.899, 20.857], [-30.325, 5.221, 22.858], [-27.476, 5.221, 22.858], [-24.626, 5.221, 22.858], [-21.777, 5.221, 22.858], [-18.928, 5.221, 22.858], [-16.078, 5.221, 22.858], [-33.174, 5.221, 22.858], [-30.325, 7.908, 22.858], [-27.476, 7.908, 22.858], [-24.626, 7.908, 22.858], [-21.777, 7.908, 22.858], [-18.928, 7.908, 22.858], [-16.078, 7.908, 22.858], [-33.174, 7.908, 22.858], [-31.75, 6.564, 24.82], [-28.9, 6.564, 24.82], [-26.051, 6.564, 24.82], [-23.202, 6.564, 24.82], [-20.353, 6.564, 24.82], [-17.503, 6.564, 24.82], [-14.654, 6.564, 24.82], [-31.75, 3.878, 24.82], [-28.9, 3.878, 24.82], [-26.051, 3.878, 24.82], [-23.202, 3.878, 24.82], [-20.353, 3.878, 24.82], [-17.503, 3.878, 24.82], [-14.654, 3.878, 24.82]]}, "structure_relaxed_by_DFT": {"cell_angstrom": [[0.0, 5.373, 0.0], [-19.945, 0.0, 0.0], [0.0, 0.0, 30.321]], "elements": ["O", "O", "O", "O", "Ga", "Ga", "Ga", "Ga", "Li", "Li", "Li", "Li", "O", "O", "O", "O", "O", "O", "O", "O", "Li", "Li", "Li", "Li", "Ga", "Ga", "Ga", "Ga", "O", "O", "O", "O", "O", "O", "O", "O", "Ga", "Ga", "Ga", "Ga", "Li", "Li", "Li", "Li", "O", "O", "O", "O", "O", "O", "O", "O", "Li", "Li", "Li", "Li", "Ga", "Ga", "Ga", "Ga", "O", "O", "O", "O", "O", "O", "O", "O", "Ga", "Ga", "Ga", "Ga", "Li", "Li", "Li", "Li", "O", "O", "O", "O", "O", "O", "O", "O", "Li", "Li", "Li", "Li", "Ga", "Ga", "Ga", "Ga", "O", "O", "O", "O", "O", "O", "O", "O", "Ga", "Ga", "Ga", "Ga", "Li", "Li", "Li", "Li", "O", "O", "O", "O", "O", "O", "O", "O", "Li", "Li", "Li", "Li", "Ga", "Ga", "Ga", "Ga", "O", "O", "O", "O", "Pt", "Pt", "Pt", "Pt", "Pt", "Pt", "Pt", "Pt", "Pt", "Pt", "Pt", "Pt", "Pt", "Pt", "Pt", "Pt", "Pt", "Pt", "Pt", "Pt", "Pt", "Pt", "Pt", "Pt", "Pt", "Pt", "Pt", "Pt", "Pt", "Pt", "Pt", "Pt", "Pt", "Pt", "Pt", "Pt", "Pt", "Pt", "Pt", "Pt", "Pt", "Pt", "Pt", "Pt", "Pt", "Pt", "Pt", "Pt", "Pt", "Pt", "Pt", "Pt", "Pt", "Pt", "Pt", "Pt"], "positions_angstrom": [[-14.31, 4.988, 5.5], [-9.324, 4.988, 5.5], [-4.338, 4.988, 5.5], [-19.297, 4.988, 5.5], [-15.015, 3.453, 5.855], [-10.028, 3.453, 5.855], [-5.042, 3.453, 5.855], [-0.056, 3.453, 5.855], [-12.487, 4.929, 5.558], [-7.501, 4.929, 5.558], [-2.515, 4.929, 5.558], [-17.474, 4.929, 5.558], [-11.775, 3.11, 5.654], [-6.789, 3.11, 5.654], [-1.803, 3.11, 5.654], [-16.762, 3.11, 5.654], [-14.282, 2.325, 7.083], [-9.296, 2.325, 7.083], [-4.309, 2.325, 7.083], [-19.268, 2.325, 7.083], [-14.899, 0.525, 7.061], [-9.912, 0.525, 7.061], [-4.926, 0.525, 7.061], [-19.885, 0.525, 7.061], [-12.434, 2.236, 7.132], [-7.447, 2.236, 7.132], [-2.461, 2.236, 7.132], [-17.42, 2.236, 7.132], [-11.877, 0.49, 7.204], [-6.891, 0.49, 7.204], [-1.905, 0.49, 7.204], [-16.864, 0.49, 7.204], [-11.88, 3.174, 8.642], [-6.894, 3.174, 8.642], [-1.908, 3.174, 8.642], [-16.867, 3.174, 8.642], [-12.438, 4.931, 8.702], [-7.452, 4.931, 8.702], [-2.466, 4.931, 8.702], [-17.425, 4.931, 8.702], [-14.908, 3.132, 8.771], [-9.921, 3.132, 8.771], [-4.935, 3.132, 8.771], [-19.894, 3.132, 8.771], [-14.29, 5.002, 8.779], [-9.304, 5.002, 8.779], [-4.318, 5.002, 8.779], [-19.276, 5.002, 8.779], [-11.794, 0.38, 10.229], [-6.808, 0.38, 10.229], [-1.822, 0.38, 10.229], [-16.78, 0.38, 10.229], [-12.416, 2.248, 10.294], [-7.429, 2.248, 10.294], [-2.443, 2.248, 10.294], [-17.402, 2.248, 10.294], [-14.93, 0.447, 10.305], [-9.943, 0.447, 10.305], [-4.957, 0.447, 10.305], [-19.916, 0.447, 10.305], [-14.379, 2.203, 10.372], [-9.393, 2.203, 10.372], [-4.407, 2.203, 10.372], [-19.366, 2.203, 10.372], [-14.402, 4.887, 11.814], [-9.376, 4.886, 11.804], [-4.402, 4.896, 11.819], [-19.378, 4.898, 11.825], [-14.95, 3.13, 11.877], [-9.954, 3.14, 11.864], [-4.942, 3.135, 11.883], [-19.898, 3.129, 11.894], [-12.443, 4.907, 11.814], [-7.424, 4.921, 11.869], [-2.425, 4.936, 11.903], [-17.403, 4.945, 11.906], [-11.8, 3.075, 11.884], [-6.794, 3.058, 11.95], [-1.81, 3.052, 11.976], [-16.799, 3.061, 11.967], [-14.298, 2.304, 13.392], [-9.311, 2.298, 13.379], [-4.314, 2.324, 13.421], [-19.262, 2.332, 13.438], [-14.923, 0.442, 13.482], [-9.949, 0.441, 13.436], [-4.94, 0.447, 13.481], [-19.857, 0.44, 13.525], [-12.453, 2.203, 13.368], [-7.466, 2.218, 13.44], [-2.46, 2.239, 13.497], [-17.41, 2.249, 13.508], [-11.893, 0.46, 13.387], [-6.909, 0.464, 13.54], [-1.918, 0.478, 13.607], [-16.872, 0.488, 13.587], [-11.847, 3.165, 14.811], [-6.968, 3.15, 14.966], [-1.913, 3.173, 15.007], [-16.785, 3.168, 14.993], [-12.434, 4.89, 14.88], [-7.522, 4.898, 15.01], [-2.499, 4.909, 15.093], [-17.311, 4.919, 15.121], [-14.825, 3.131, 15.152], [-9.961, 3.136, 15.039], [-5.013, 3.164, 15.094], [-19.872, 3.178, 15.143], [-14.264, 4.992, 15.123], [-9.352, 4.987, 15.129], [-4.345, 5.006, 15.182], [-19.167, 5.007, 15.213], [-11.842, 0.41, 16.334], [-6.93, 0.418, 16.513], [-1.749, 0.412, 16.555], [-16.499, 0.429, 16.552], [-12.173, 2.251, 16.396], [-7.659, 2.235, 16.5], [-2.552, 2.22, 16.537], [-17.277, 2.213, 16.551], [-14.574, 0.468, 16.746], [-10.029, 0.41, 16.656], [-5.062, 0.482, 16.666], [0.131, 0.487, 16.717], [-14.076, 2.262, 16.746], [-9.614, 2.232, 16.712], [-4.455, 2.235, 16.64], [-19.183, 2.234, 16.657], [-30.327, 5.219, 18.976], [-27.568, 5.237, 18.69], [-24.674, 5.228, 18.944], [-21.982, 5.226, 18.694], [-19.056, 5.23, 18.916], [-16.387, 5.201, 18.655], [-33.311, 5.247, 18.846], [-30.314, 7.95, 18.654], [-27.468, 7.936, 19.026], [-24.68, 7.967, 18.661], [-21.8, 7.93, 19.003], [-19.004, 7.963, 18.686], [-16.172, 7.913, 18.984], [-33.288, 7.97, 18.685], [-31.804, 6.541, 20.791], [-28.926, 6.58, 20.836], [-26.065, 6.555, 20.826], [-23.235, 6.583, 20.827], [-20.388, 6.568, 20.829], [-17.562, 6.565, 20.831], [-14.696, 6.571, 20.808], [-31.807, 3.792, 20.704], [-28.906, 3.9, 20.831], [-26.018, 3.864, 20.816], [-23.211, 3.901, 20.813], [-20.375, 3.886, 20.825], [-17.56, 3.884, 20.803], [-14.7, 3.906, 20.797], [-30.336, 5.22, 22.763], [-27.486, 5.22, 22.763], [-24.637, 5.22, 22.763], [-21.788, 5.22, 22.763], [-18.939, 5.22, 22.763], [-16.089, 5.22, 22.763], [-33.185, 5.22, 22.763], [-30.336, 7.906, 22.763], [-27.486, 7.906, 22.763], [-24.637, 7.906, 22.763], [-21.788, 7.906, 22.763], [-18.939, 7.906, 22.763], [-16.089, 7.906, 22.763], [-33.185, 7.906, 22.763], [-31.761, 6.563, 24.726], [-28.911, 6.563, 24.726], [-26.062, 6.563, 24.726], [-23.213, 6.563, 24.726], [-20.363, 6.563, 24.726], [-17.514, 6.563, 24.726], [-14.665, 6.563, 24.726], [-31.761, 3.877, 24.726], [-28.911, 3.877, 24.726], [-26.062, 3.877, 24.726], [-23.213, 3.877, 24.726], [-20.363, 3.877, 24.726], [-17.514, 3.877, 24.726], [-14.665, 3.877, 24.726]]}, "run_times": ["search of a film's placings with PET-MAD (184 atoms): 144 s on 16 vCPUs (AMD EPYC).", "r²SCAN+rVV10 relaxation of a slab, 5 runs (56 to 184 atoms): 74 to 1,522 s each on 16 vCPUs (AMD EPYC, Intel Xeon).", "r²SCAN+rVV10 levels of a slab (184 atoms): 195 s on 16 vCPUs (AMD EPYC)."]}